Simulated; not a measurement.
{"series": "CH3CCCCH2*, on the clean faces of conductors", "what_changes": "the face", "about": "These values are gathered from the members' own records, and the series may have further members that aren't given here. A pair of members is compared in the methods that have both. The methods disagree on it if two put it in opposite orders, each by more than any stated margin, and it's otherwise too close to tell if one is within that margin. Signs are counted likewise. A percentage is null where the mean size is within the margin. Agreement between methods doesn't show that they're right.", "quantities": [{"quantity": "the energy of 5 CH4(g) → CH3CCCCH2* + 7.5 H2(g), in eV", "methods_and_checks": ["Plane-wave PAW DFT. rev-vdW-DF2 made the structures and vibrations, from starts that learned potentials proposed, and r²SCAN+rVV10, optB88-vdW and RPBE are single points on those structures. optB88-vdW is close kin to rev-vdW-DF2, so their agreement shows little, and RPBE has no dispersion, so it binds large fragments too weakly. A star marks what is adsorbed. Each fragment is alone in its cell on a clean face, where a film that grows is crowded and rough. Energies are electronic, with no zero-point energy unless they say so. Against 9 binding energies of H, O and small molecules on Ru, Rh and Ir, derived from measurements, the mean absolute error was 0.33 eV (29% of the mean size) in rev-vdW-DF2, 0.49 (43%) in r²SCAN+rVV10, 0.33 (29%) in optB88-vdW and 0.29 (25%) in RPBE. In rev-vdW-DF2, all of them were too strong. RPBE's error is mostly that of NH₃ and two alkanes, which it binds too weakly or not at all. In rev-vdW-DF2, 7 differences between them of over 0.2 eV (0.61 on average) were 25% off, and 100% had the right sign. So rev-vdW-DF2 missed our pass mark (0.2 eV and 25%, with differences under 50% off and 85% right in sign). Trends between faces are barely tested. No measured case had a halogen, a precursor or a large ligand, or was on Mo or a compound."], "members": [{"member": "CoSi₂(110)", "rev-vdW-DF2": 5.21, "r²SCAN+rVV10": 5.7, "optB88-vdW": 5.15, "RPBE": 6.72}, {"member": "CsCl-type RuSi(110)", "rev-vdW-DF2": 6.11, "r²SCAN+rVV10": 6.79, "optB88-vdW": 6.16, "RPBE": 7.92}, {"member": "Mo(110)", "rev-vdW-DF2": 3.52, "r²SCAN+rVV10": 4.0, "optB88-vdW": 3.63, "RPBE": 5.19}, {"member": "RhAl(110)", "rev-vdW-DF2": 5.83, "r²SCAN+rVV10": 6.42, "optB88-vdW": 5.86, "RPBE": 7.27}], "agreement": {"margin": 0.05, "all methods but RPBE": {"on_each_member's_sign": {"agree": 4, "disagree": 0}, "on_each_pair's_order": {"agree": 6, "disagree": 0}}, "all methods": {"on_each_member's_sign": {"agree": 4, "disagree": 0}, "on_each_pair's_order": {"agree": 6, "disagree": 0}}, "r²SCAN+rVV10 against rev-vdW-DF2": {"on_each_member's_sign": {"agree": 4, "disagree": 0}, "on_each_pair's_order": {"agree": 6, "disagree": 0}, "mean_difference": 0.56, "mean_absolute_difference_as_percent_of_the_mean_size": 10.8, "mean_absolute_difference_in_changes_between_members_as_percent_of_their_mean_size": 8.3}, "optB88-vdW against rev-vdW-DF2": {"on_each_member's_sign": {"agree": 4, "disagree": 0}, "on_each_pair's_order": {"agree": 6, "disagree": 0}, "mean_difference": 0.0325, "mean_absolute_difference_as_percent_of_the_mean_size": 1.2, "mean_absolute_difference_in_changes_between_members_as_percent_of_their_mean_size": 6.3}, "RPBE against rev-vdW-DF2": {"on_each_member's_sign": {"agree": 4, "disagree": 0}, "on_each_pair's_order": {"agree": 6, "disagree": 0}, "mean_difference": 1.61, "mean_absolute_difference_as_percent_of_the_mean_size": 31.1, "mean_absolute_difference_in_changes_between_members_as_percent_of_their_mean_size": 15.1}}}]}